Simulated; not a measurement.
{"formula": "Cs3Sr2PuO6", "space_group": "C2/m", "property": "refractive index and optical absorption", "method": {"name": "r²SCAN by independent particles, moved to HSE06's gap, without excitons, local fields, phonons or spin–orbit coupling", "program": "dft", "known_error": "We have no test on magnets, and in our tests on 54 other crystals with direct gaps over 1.2 eV, it missed the refractive index measured below the gap by 3% on average."}, "notes": ["Spin–orbit coupling, which is left out, splits a partly filled f shell, and may change the gap and this spectrum markedly.", "The onsets share the error of HSE06's gap. We have no test on such magnets, and in our tests on four magnetic dioxides of actinides HSE06 missed the measured gap by 0.3 eV on average.", "The remaining notes are on the crystal's structure and ground state.", "A partly filled 5f shell has several states in r²SCAN, and a calculation can end in one that is up to 0.1 eV per atom above the lowest, with another gap and another ranking of the magnetic orders.", "r²SCAN puts the filled 5f levels of plutonium too high and the empty ones too low, so the real gap may be much wider than r²SCAN's, as it was by 1.5 to 2 eV in our tests of three dioxides.", "r²SCAN can choose the wrong magnetic order, or give one to a crystal that really has none."], "caution": "Some of these results are doubtful; see the notes after them.", "structure": {"cell": {"a": 6.387, "b": 11.049, "c": 7.141, "beta": 107.12}, "sites": [["Cs", "2a", 0, 0, 0], ["Cs", "4g", 0, 0.3314, 0], ["Sr", "4h", 0, 0.1664, 0.5], ["Pu", "2d", 0, 0.5, 0.5], ["O", "4i", 0.2696, 0, 0.6749], ["O", "8j", 0.2006, 0.3564, 0.6702]], "relaxed_in": "r²SCAN", "starting_structure": "a calculated one from the Alexandria database"}, "values": {"refractive_index_at_long_wavelengths": 1.87, "electronic_permittivity": 3.49, "refractive_index_at_589_nm": 1.9, "refractive_index_at_589_nm_by_polarisation": {"nearly perpendicular to the ab plane": 1.88, "at 3° from a": 1.91, "along b": 1.92}, "birefringence_at_long_wavelengths": 0.033, "birefringence_at_589_nm": 0.035, "abbe_number": 35, "onset_of_direct_absorption_at_1_per_μm_eV": 4.29, "onset_above_band_gap_eV": 1.17, "onset_of_direct_absorption_at_10_per_μm_eV": 5.15, "direct_absorption_at_589_nm_per_μm": 0, "efficiency_of_an_ideal_solar_cell_0.5_μm_thick_by_direct_absorption_percent": 0.3}, "ground_state": {"method": "r²SCAN", "program": "dft", "energy_above_hull_meV_per_atom": 0, "magnetic_order": "antiferromagnetic"}, "notes_on_the_results": {"notes": ["Every transition is moved up by 1.79 eV, which makes the least direct gap 3.15 eV, as in HSE06. The band gap in HSE06 is 3.12 eV, and without phonons nothing is absorbed between the two.", "The transition across r²SCAN's least direct gap is forbidden or nearly so: its Kane energy 2|p|²/m is under 0.01 eV. No transition at that point up to 3.0 eV higher has a mean Kane energy of 1 eV.", "Direct absorption that is under 1 per μm, but can still matter in a thick piece, begins at the least direct gap of 3.15 eV.", "Some polarisation reaches 1 per μm at 3.82 eV, and at 4.33 eV all of them do, a spread of 0.52 eV. The first polarisation lies at 29° from b and the last at 16° from a, 83° apart. In between, the strongest absorption falls back to 0.59 per μm, at 4.06 eV.", "Up to 10 eV, the mean ε₂, smoothed by 0.1 eV, has peaks of 0.97 at 5.3 eV, 4.1 at 6.7 eV and 2.7 at 7.9 eV.", "Sunlight (AM1.5G) offers 1.3 mA/cm² above the band gap of 3.12 eV, of which a film 500 nm thick on a mirror, with no reflection at its front, absorbs 0.1. With only the radiative loss of a perfect absorber with that gap, a film's efficiency would be 0.3%. That is as uncertain as the absorption near the edge.", "The shift exceeds the gap that it corrects, so the strength of the absorption near the edge is uncertain. Where that absorption is strong, the index is uncertain too, even at long wavelengths. In a magnet one shift for all transitions is crude, and those within an ion's own shell, which colour many such crystals, are missing. With Pu, spin–orbit coupling could lower the edge by anything from almost nothing to about 1.2 eV, and no value from this spectrum is corrected for that. If p, d or f levels of Pu form a band edge, spin–orbit coupling mixes them, which can brighten a weak or forbidden transition, though not one that parity forbids, and can shrink the spread between polarisations. r²SCAN misplaces the f levels of Pu, so the transitions from or to them are unreliable.", "The remaining notes are on the crystal's structure and ground state.", "The ground state's moments on plutonium are the spins alone, without the orbital moments that spin–orbit coupling brings. The real moments on plutonium, and their order, may be quite different, or they may vanish."]}, "run_times": {"this_property": ["HSE06 single point with band energies, 2 runs (24 atoms, 18 k-points, bands at 8 k-points, spin-polarised): 84 to 93 min each on 16 vCPUs (Intel Xeon).", "PBEsol+U single point, 2 runs (24 atoms, 8 k-points, spin-polarised): 38 to 68 s each on 4 vCPUs (Intel Xeon).", "PBEsol+U search for the lowest filling of the orbitals (24 atoms, 8 k-points, spin-polarised, light settings): 2.1 min on 4 vCPUs (Intel Xeon).", "r²SCAN single point with independent-particle optics, with its SCF unconverged, 3 runs (24 atoms, 90 k-points, spin-polarised): from 8.7 min to 29 min (both of those: 1 k-point for the optics, 78 empty bands) on 16 vCPUs (Intel Xeon), summing to 50 min.", "r²SCAN single point with independent-particle optics, 2 runs (24 atoms, 90 k-points, spin-polarised): 9.2 min (1 k-point for the optics, 78 empty bands) and 42 min (137 empty bands, k·p interpolation between the k-points) on 32 vCPUs (Intel Xeon).", "Together these used 88 vCPU-hours."]}}